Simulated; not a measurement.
{"formula": "MnGeOS", "space_group": "P4/nmm", "property": "electric field gradients and quadrupole couplings", "method": {"name": "r²SCAN", "program": "dft", "known_error": "In our tests on 74 crystals, none a known magnet or with a U, 83 quadrupole couplings lay typically 10% from the measured ones, but small ones can be far off, and in four salts with nearly degenerate d orbitals Fe's Mössbauer splittings were mostly 1.6 to 3 times too large."}, "notes": ["The gradients are for atoms at rest. Vzz is the tensor's principal value of largest size. A coupling is the size of eQVzz/h, for the isotope's tabulated quadrupole moment Q (Stone, IAEA, INDC(NDS)-0833, 2021).", "The gradients are those of the magnetic state, whose order, uneven filling of the orbitals or slight distortion can give a site a gradient or an asymmetry that the structure's symmetry forbids. Where it makes a site's atoms differ, the largest is given. An NQR line leaves out the hyperfine field of that order, which would split it.", "The remaining notes are on the crystal's structure and ground state.", "Without a U, r²SCAN can turn an insulating sulfide or selenide with moments into a metal, as r²SCAN did GaV₄S₈ in our tests, though most such metals had no gap in HSE06 either.", "r²SCAN can give a metal moments that are too large, or that the real one lacks, and can choose the wrong order."], "caution": "Some of these results are doubtful; see the notes after them.", "structure": {"origin_choice": 2, "cell": {"a": 3.991, "c": 8.235}, "sites": [["Mn", "2c", 0.25, 0.25, 0.0426], ["Ge", "2c", 0.25, 0.25, 0.6485], ["O", "2a", 0.75, 0.25, 0], ["S", "2c", 0.25, 0.25, 0.3604]], "relaxed_in": "r²SCAN", "starting_structure": "a calculated one from the Open Quantum Materials Database"}, "values": {"sites": {"Mn": {"Vzz_1e21_V_per_m2": 9.83, "asymmetry": 0.0, "Vzz_axis": "along c", "isotope": "55Mn", "quadrupole_coupling_size_MHz": 78.4, "highest_NQR_line_MHz": 23.5}, "Ge": {"Vzz_1e21_V_per_m2": -9.73, "asymmetry": 0.0, "isotope": "73Ge", "quadrupole_coupling_size_MHz": 46.1, "highest_NQR_line_MHz": 7.69}, "O": {"Vzz_1e21_V_per_m2": -3.57, "asymmetry": 0.0, "isotope": "17O", "quadrupole_coupling_size_MHz": 2.21, "highest_NQR_line_MHz": 0.663}, "S": {"Vzz_1e21_V_per_m2": 2.04, "asymmetry": 0.0, "isotope": "33S", "quadrupole_coupling_size_MHz": 3.42, "highest_NQR_line_MHz": 1.71}}}, "ground_state": {"method": "r²SCAN", "program": "dft", "energy_above_hull_meV_per_atom": 304, "magnetic_order": "antiferromagnetic"}, "notes_on_the_results": {"notes": ["By Löwdin's projections, Mn's d orbitals hold 5.24 electrons, and dxy + dx²−y² − (dxz + dyz)/2 − dz² is −0.02, with z along the axis of Vzz. These counts move charge from anions to cations, so they compare only between sites with like neighbours, and to about 0.03 electron. A positive imbalance makes Vzz more positive, but uneven p orbitals, which aren't counted, often outweigh it.", "At Ge, O and S, a coarser mesh of k-points may change the gradient by up to a quarter, or by 0.04 × 10²¹ V/m² where it is small.", "The remaining notes are on the crystal's structure and ground state.", "Another structure of this formula, one from OQMD in space group Pca2_1, lies 146 meV per atom below the crystal."]}, "run_times": {"this_property": ["r²SCAN single point with electric field gradients, 2 runs (16 atoms, spin-polarised): 26 s (324 k-points) and 41 s (726 k-points) on 16 vCPUs (AMD EPYC).", "r²SCAN single point (16 atoms, 324 k-points, spin-polarised): 35 s on 16 vCPUs (AMD EPYC).", "Together these used 27 vCPU-minutes."]}}